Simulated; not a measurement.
{"formula": "CdMoTeO6", "space_group": "P-42_1m", "property": "lattice thermal conductivity", "of": {"temperature_K": 600}, "method": {"name": "the phonons' Boltzmann equation with three-phonon, four-phonon and isotope scattering, and wave-like tunnelling between branches, on forces from r²SCAN+rVV10", "program": "The DFT code, phono3py 4.13 and FourPhonon 1.3, with our own scripts for the force constants", "known_error": "In our tests near 300 K, some in PBEsol, crystals that were too anharmonic for this method or had imaginary modes came out at 0.3 to 4 times the measured value."}, "notes": ["An element's sites are numbered in the order in which the structure lists them.", "Wavevectors q are in the reciprocal axes of the conventional cell.", "The values leave out spin–orbit coupling.", "The remaining notes are on the crystal's structure and ground state.", "In a wide-gap oxide of Ti, V, Nb, Ta, Mo or W, the gap in r²SCAN+rVV10 is typically 0 to 15% below the measured edge of absorption, by our tests."], "caution": "Some of these results are doubtful; see the notes after them.", "values": {"conductivity_W_per_m_K": null}, "structure": {"cell": {"a": 5.261, "c": 8.991}, "sites": [["Cd", "2a", 0, 0, 0], ["Mo", "2c", 0, 0.5, 0.3155], ["Te", "2c", 0, 0.5, 0.7383], ["O", "4e", 0.1821, 0.6821, 0.4321], ["O", "4e", 0.2823, 0.7823, 0.7869], ["O", "4e", 0.306, 0.806, 0.1258]], "relaxed_in": "r²SCAN+rVV10", "starting_structure": "a measured one from the Crystallography Open Database"}, "ground_state": {"method": "r²SCAN+rVV10", "program": "dft", "energy_above_hull_meV_per_atom": 9, "magnetic_order": "none"}, "notes_on_the_results": {"notes": ["The conductivity isn't settled, since at 600 K the calculated widths of its phonons are on average 14.0% of their frequencies, and we trust this perturbation theory only up to 8%. Without four-phonon scattering, whose calculated rates are unsure once they are so high, the mean width would be 8.3%. The fitted force constants give no imaginary phonon.", "Much of the heat would pass by tunnelling between modes, which this method overestimates in a crystal of weakly bound layers, chains or molecules. The solution itself came to 1.02 W/(m K), as a mean over directions. That and the figures below may be far off, and count as no values. In our tests, crystals that were too anharmonic mostly came out at 0.4 to 0.9 times their measured conductivities, but CuI at 4 times. The force constants were fitted to the forces in 78 randomly displaced supercells, with Born charges found by perturbation theory with r²SCAN.", "By direction, the solution came to 1.22 W/(m K) in the plane of a and b, and 0.62 along c. The lowest isn't settled, since much of it is tunnelling between modes, which this method overestimates across weakly bound layers or chains.", "The heat capacity is 2.76 MJ/(m³ K). In displacements as large as classical thermal motion's, the cubic forces are 21% of the harmonic ones. The strongest bonds set that figure, which says little of a loosely held atom. Over all the modes, most of which carry little heat, the phonons' widths are on average 14.0% of their frequencies, and would be 8.3% without four-phonon scattering. Four-phonon collisions make 39% of the scattering of those that carry the heat.", "Half of the heat is carried by phonons below 55 cm⁻¹, and nine tenths below 465, in a spectrum that reaches 971 and whose widest gap runs from 782 to 898. Half is carried by free paths of over 1.2 nm, in modes that hold 2.1% of the heat capacity. Half is carried by phonons that are faster than 1.8 km/s, and half by those that live longer than 0.69 ps. These medians follow whichever modes still carry the heat, so more scattering can raise them.", "By frequency, in steps of 100 cm⁻¹ from zero, the shares of the heat are 64, 15, 5, 5, 4, 0 and 2%, with 4% above 700. By branch, counted from the lowest at each wavevector, the first 6 carry 21, 21, 8, 3, 3 and 3%, and the other 48 together 40%.", "These are the 8 modes with the largest shares of the heat on this mesh of 405 wavevectors, each with its number of equivalent wavevectors, its frequency, speed and lifetime, and their joint share: branch 1 at q = (1/9, 0, 1/5), ×8, 23 cm⁻¹, 2.2 km/s, 6.1 ps, 4.2%; branch 2 at q = (1/9, 0, 0), ×4, 19 cm⁻¹, 2.5 km/s, 7.5 ps, 3.5%; branch 1 at q = (1/9, 0, 0), ×4, 14 cm⁻¹, 2.0 km/s, 11 ps, 3.5%; branch 3 at q = (0, 0, 1/5), ×2, 28 cm⁻¹, 3.6 km/s, 5.3 ps, 2.8%; branch 2 at q = (2/9, 1/9, 1/5), ×16, 39 cm⁻¹, 2.1 km/s, 2.4 ps, 2.2%; branch 2 at q = (1/9, 1/9, 0), ×4, 20 cm⁻¹, 2.2 km/s, 6.9 ps, 2.2%; branch 2 at q = (1/9, 1/9, 1/5), ×8, 30 cm⁻¹, 2.3 km/s, 3.4 ps, 2.2%; branch 2 at q = (0, 0, 1/5), ×2, 13 cm⁻¹, 1.7 km/s, 14 ps, 1.7%. The modes nearest Γ also stand for the longer waves that the mesh misses, so their shares, and those of the lowest frequencies, depend on the mesh. The four-phonon rates are sampled at random, so the lifetime and share of a mode that is scattered mostly that way can be far off.", "It would be 32% higher without four-phonon scattering, the same with one isotope of each element, and the same by relaxation times, which treat every collision as resisting the flow. Tunnelling between modes gives 62% of it, or 0.63 W/(m K), which is left out of the shares of the heat above. Our own correction for the longest sound waves, which phono3py's mesh samples poorly, gives 4% of the conductivity. In grains of 100 nm, whose walls scatter every phonon, it is 1.00 W/(m K), or 98% as much. That includes 0.63 W/(m K) of tunnelling, which was calculated again with the walls' scattering added to the modes' widths. Of the heat in those grains, tunnelling aside, half is carried below 61 cm⁻¹ and nine tenths below 471, and the lowest three branches carry 48%. Tunnelling isn't calculated again for the mean values without four-phonon scattering and with one isotope of each element, but is held at 0.63 W/(m K).", "By the fitted force constants, the lowest optical mode at Γ is 45 cm⁻¹, with 56% of its kinetic energy on Cd and 44% on O (19% on O2 and 18% on O1); and the lowest mode of the waves that double the cell, at Z, is 28 cm⁻¹, moving the atoms mostly perpendicular to c, with 35% of its kinetic energy on Cd, 32% on Te, 18% on O and 15% on Mo. Under 40 cm⁻¹ the fit can be off by tens of cm⁻¹, and can hide a weak instability. A mode can be low because its atoms are heavy, so these shares needn't show which atom is held most loosely.", "At 600 K its phonons are strongly damped. Heat then also shifts their frequencies, which is left out, and can change the value by a third or more.", "A separate calculation of its harmonic spectrum, by frozen waves, found no imaginary mode at its own wavevectors."]}, "run_times": {"this_property": ["Drawing of randomly displaced supercells: 2 s on 4 vCPUs (Intel Xeon).", "r²SCAN+rVV10 single point, 68 runs: from 8 s (90 atoms, 2 k-points) to 23 s (72 atoms, 2×2×2 k-mesh) on 16 vCPUs (AMD EPYC), summing to 15 min.", "r²SCAN+rVV10 single point, 14 runs (54 atoms, 4 k-points): 13 to 21 s each on 4 vCPUs, summing to 4.5 min.", "r²SCAN DFPT permittivity and Born charges with their ground state (18 atoms, 36 k-points, further k-points of its own for the field's response): 14 s on 16 vCPUs (Intel Xeon).", "phono3py and FourPhonon, phonon Boltzmann transport with three-phonon scattering and randomly sampled four-phonon processes, after a fit of force constants to given forces (18 atoms, 405 three-phonon q-points): 3.2 min on 16 vCPUs (AMD EPYC).", "Together these used 5.1 vCPU-hours."]}}